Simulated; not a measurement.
{"formula": "In2Po5", "space_group": "C2/m", "property": "band gap", "method": {"name": "HSE06, without phonons or spin–orbit coupling, but for the values that name the coupling", "program": "dft", "known_error": "We have no test against measurement on compounds of Po or At, and in our tests on 56 of Tl, Pb or Bi, HSE06 without spin–orbit coupling missed the measured gap by 0.5 eV on average, and was usually too wide."}, "notes": ["HSE06's band edges were sought on its k-mesh, at points where the ground state's bands lie at or near their edges, and where its own levels pointed to a narrower gap. So a place that symmetry doesn't fix is usually taken from those bands, and is only rough.", "The change that spin–orbit coupling makes to the gap is from HSE06 made self-consistent with it.", "In our tests on 16 gaps under 4 eV, HSE06 with the coupling was 0.2 eV narrower than measured on average, and it can be 1 eV narrower in an ionic crystal.", "Coordinates of k are in the reciprocal axes of the conventional cell.", "The remaining notes are on the crystal's structure and ground state.", "Nearly all the compounds of Po from which the hull is built are copies of like elements' compounds, so a missing competing phase is likelier than usual."], "caution": "Some of these results are doubtful; see the notes after them.", "values": {"band_gap_eV": 0.73, "gap_type": "indirect", "valence_top_at": "near k = (0.22, 0, 0.39)", "conduction_bottom_at": "near k = (0.5, 0, −0.33)", "least_direct_gap_eV": 0.94, "least_direct_gap_at": "near k = (0.5, 0, −0.33)", "band_gap_with_spin_orbit_eV": 0.0}, "structure": {"cell": {"a": 13.767, "b": 4.483, "c": 10.175, "beta": 124.05}, "sites": [["In", "4i", 0.3825, 0, 0.597], ["Po", "2a", 0, 0, 0], ["Po", "4i", 0.1795, 0, 0.6248], ["Po", "4i", 0.3944, 0, 0.1084]], "relaxed_in": "r²SCAN+rVV10", "starting_structure": "a guess, made by putting other elements into another crystal's structure, with its cell estimated from like compounds, by learned potentials and a fit to DFT's volumes"}, "ground_state": {"method": "r²SCAN+rVV10", "program": "dft", "energy_above_hull_meV_per_atom": 0, "band_gap_eV": 0.57, "band_gap_with_spin_orbit_eV": 0.0, "magnetic_order": "none"}, "notes_on_the_results": {"notes": ["With the coupling, any gap is under 0.05 eV."]}, "run_times": {"this_property": ["HSE06 single point with band energies, 3 runs (7 atoms, bands at 9 k-points): from 42 s (36 k-points) to 69 s (72 k-points) on 16 vCPUs (Intel Xeon), summing to 2.6 min.", "HSE06+SOC single point with band energies, 6 runs (7 atoms, 36 k-points): from 7.8 min (bands at 4 k-points) to 20 min (bands at 11 k-points) on 32 vCPUs (Intel Xeon), summing to 93 min.", "Together these used 50 vCPU-hours."]}}